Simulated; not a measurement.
{"step": "CH3OH* → CH2OH* + H*", "covered_by": "CO*, 8 in the cell, or 7.8 a nm²", "face": "Ir(111)", "about": "Part of a network of reactions for the thermal atomic layer deposition of Ir on itself. The slab was cut from the crystal at rev-vdW-DF2's lattice (a = 3.859 Å), and is 11.1 Å thick, with its lowest 67% of atoms held. In rev-vdW-DF2's tests of this slab with Cl, CO and an adatom, a finer k-mesh than the energies' moved an energy of adsorption by up to 0.02 eV (1.0%), a wider cell (where the site was the same) by 0.05 eV (2.3%), and more held layers by 0.06 eV (2.9%), where the percentages are of those energies' mean size.", "method": "Plane-wave PAW DFT in our DFT code. rev-vdW-DF2 made the structures and vibrations, from starts that learned potentials proposed, and r²SCAN+rVV10, optB88-vdW and RPBE are single points on those structures. optB88-vdW is close kin to rev-vdW-DF2, so their agreement shows little. RPBE has no dispersion, so it binds large fragments too weakly, to the slab and to each other. A star marks what is adsorbed. Energies are electronic, with no zero-point energy unless they say so. PET-MAD ran with D3 dispersion. The slab is Ir96, with its lowest 64 atoms held, in a cell of 1.03 nm² by 27.5 Å, with a dipole correction. Its k-mesh is 2×2 shifted for structures and 3×3 shifted for energies, which are extrapolated from a Gaussian smearing of 0.2 eV. Each energy had a search for lower electronic states. rev-vdW-DF2's also tested for a magnet, and the other methods have spin only where it found one. In a bond or a structure the slab's atoms are marked (s) and the layer's (l), and z is from the slab's highest atom under the layer alone. Atoms count as bonded within 1.22 times the sum of their covalent radii plus 0.1 Å, and hollows of different stacking aren't told apart. Wavenumbers are with the slab held still, so by the reduced mass the stretch of a bond to one of its atoms is too low, by up to about half where that atom is much the lighter. The layer is held still too, so the stretch of a heavy atom's bond to one of its light atoms can be several times too low. The layer's copies are spectators, and whatever the equation names is added to them. Every structure has that same count, which stay whole on the slab but are arranged anew, and its energy is taken against the layer alone, as its own search arranged it, which needn't be the lowest way. What is added can squeeze the spectators into the rest of a small cell, which can cost more than on a wide face at this coverage. Only a metal atom that is added, bare or in a complex, may bond to spectators, and not if one of its ligands is their like. Any other bond to one counts as another species, and so as another step. Whether such a layer would form, or last at a process's temperature, isn't tested here. Each reactant and product is at its lowest found, in a cell of its own with the whole layer.", "the_layer_alone_in_rev-vdW-DF2": {"copies_by_their_bonds": {"C to 1 Ir": 8}}, "search": "The learned potential PET-MAD began 18 scans and 40 guesses with the bonds half made, tried tops in 112 further arrangements of the spectators, and refined the lowest. DFT tried 3 of its lowest paths, and a lower one may exist. Moves between sites, of the spectators too, are taken to be faster than the step.", "known_errors": ["Against 15 barriers of small molecules on Ru, Rh, Ir and NiAl, derived from measurements (three are those of functionals that match molecular beams, one of them RPBE), the mean absolute error was 0.41 eV (46% of the mean size) in rev-vdW-DF2, 0.50 (55%) in r²SCAN+rVV10, 0.35 (39%) in optB88-vdW and 0.16 (18%) in RPBE. On average rev-vdW-DF2 put the 7 from the gas 0.56 eV (77%) too low, the 5 splittings on the surface 0.29 eV (31%) too low and the 3 recombinations 0.28 eV (22%) too high. In rev-vdW-DF2, 29 differences between them of over 0.2 eV (0.87 on average) were 58% off, and 86% had the right sign. So rev-vdW-DF2 missed our pass mark (0.2 eV and 25%, with differences under 50% off and 85% right in sign). RPBE met it. Trends between faces are barely tested. No measured case had a halogen, a precursor or a large ligand, or was on Mo or a silicide.", "That check is of clean faces. Among spectators only two values were checked, water's binding among O on Ru and CO's barrier to burning among O on Rh (with 0.44 of a layer, against the measured 0.5), and the mean absolute error was 0.18 eV (20% of the mean size) in rev-vdW-DF2, 0.33 (37%) in r²SCAN+rVV10, 0.18 (21%) in optB88-vdW and 0.27 (30%) in RPBE. These are too few for a pass.", "A lower arrangement may exist. A fragment that is no step's reactant has seldom had such a start.", "Of 161 random states and tops on covered faces, a search twice as long from another seed found one lower by over 0.1 eV for 29 (18%), by 1.12 eV at most, and only a higher one for 25. It found one for 1 of the 2 that had none.", "In 14 random cases with no spin in the narrower cells, VASP's r²SCAN+rVV10 gave the saddles' heights over their two ends within 0.008 eV of this program's on average (1.0% of their mean size), and 0.04 eV at worst."], "outcome": "The top is a saddle that was converged on DFT's forces, with a negative curvature along its mode. DFT relaxations from its two sides gave the structures before and after it. Those could stop at 0.05 eV/Å, so either may be a shelf and no true minimum.", "top_above_the_reactants_eV": {"covered": {"rev-vdW-DF2": 1.0, "r²SCAN+rVV10": 0.99, "optB88-vdW": 1.13, "RPBE": 1.22, "range": "0.23 eV, 21% of their mean size (0.14 eV without RPBE)"}, "clean": {"rev-vdW-DF2": 0.72, "r²SCAN+rVV10": 0.75, "optB88-vdW": 0.81, "RPBE": 0.75}}, "top_above_the_free_molecule_eV": {"covered": {"rev-vdW-DF2": 0.59, "r²SCAN+rVV10": 0.34, "optB88-vdW": 0.67, "RPBE": 1.89, "range": "1.55 eV, 178% of their mean size (0.33 eV without RPBE)", "signs": "agree"}, "clean": {"rev-vdW-DF2": 0.02, "r²SCAN+rVV10": -0.15, "optB88-vdW": 0.08, "RPBE": 0.71}}, "top_above_the_products_eV": {"covered": {"rev-vdW-DF2": 0.99, "r²SCAN+rVV10": 1.08, "optB88-vdW": 1.02, "RPBE": 0.94, "range": "0.14 eV, 14% of their mean size (0.09 eV without RPBE)"}, "clean": {"rev-vdW-DF2": 0.95, "r²SCAN+rVV10": 1.07, "optB88-vdW": 0.97, "RPBE": 0.76}}, "reaction_energy_eV": {"covered": {"rev-vdW-DF2": 0.01, "r²SCAN+rVV10": -0.09, "optB88-vdW": 0.1, "RPBE": 0.28, "range": "0.37 eV, 308% of their mean size (0.19 eV without RPBE)", "signs": "differ"}, "clean": {"rev-vdW-DF2": -0.22, "r²SCAN+rVV10": -0.32, "optB88-vdW": -0.16, "RPBE": -0.01}}, "rise_of_the_top_from_the_clean_face_eV": {"rev-vdW-DF2": 0.58, "r²SCAN+rVV10": 0.49, "optB88-vdW": 0.58, "RPBE": 1.19, "range": "0.70 eV, 99% of their mean size (0.09 eV without RPBE)", "signs": "agree"}, "rates": {"about": "By transition-state theory, at kT/h over the highest in free energy of the top and the two sides, with no tunnelling, diffusion or count of equivalent paths. Where two fragments meet, a constant is per site, and is to be multiplied by both coverages. The adsorbate's atoms vibrate harmonically on a rigid slab, with imaginary modes and those under 50 cm⁻¹ raised to that, which understates the entropy of what is loosely bound. They leave out the layer's own vibrations and the entropy of its arrangements.", "°C": [200, 300, 400], "forward": {"rev-vdW-DF2_zero_point_change_to_the_top_eV": -0.15, "rev-vdW-DF2_prefactor_over_the_top_at_300_°C_per_s": "2.6e+12", "log10_rate_constant_per_s": {"rev-vdW-DF2": [3.3, 5.0, 6.1], "r²SCAN+rVV10": [3.4, 5.0, 6.1], "optB88-vdW": [2.0, 3.8, 5.1], "RPBE": [1.0, 3.0, 4.4], "range": [2.4, 2.0, 1.7], "range_without_RPBE": [1.4, 1.2, 1.0]}}, "backward": {"rev-vdW-DF2_zero_point_change_to_the_top_eV": -0.05, "rev-vdW-DF2_prefactor_over_the_top_at_300_°C_per_s": "2.0e+13", "log10_rate_constant_per_s": {"rev-vdW-DF2": [3.3, 5.1, 6.4], "r²SCAN+rVV10": [2.3, 4.3, 5.7], "optB88-vdW": [2.9, 4.8, 6.1], "RPBE": [3.8, 5.5, 6.7], "range": [1.5, 1.2, 1.0], "range_without_RPBE": [1.0, 0.8, 0.7]}}, "from_the_gas": {"about": "Of an ideal gas that is trapped at every collision, and then either leaves or takes this step, on 15 sites a nm². It assumes a free way to where the path begins, which may be a ready hole in the layer, so the real chance may be orders of magnitude lower.", "collisions_per_site_and_s_at_10_Pa": [14000.0, 13000.0, 12000.0], "log10_chance_per_collision_if_the_way_in_is_free": {"rev-vdW-DF2": [-9.9, -8.8, -8.0], "r²SCAN+rVV10": [-7.3, -6.7, -6.2], "optB88-vdW": [-10.7, -9.5, -8.6], "RPBE": [-23.8, -20.3, -17.8], "range": [16.5, 13.6, 11.6], "range_without_RPBE": [3.4, 2.8, 2.4]}}}, "in_rev-vdW-DF2": {"apart": {"CH3OH*": "O to 1 Ir", "CH2OH*": "C to 1 Ir; O to 1 Ir", "H*": "H to 1 Ir"}, "along_the_path": {"before": {"eV_against_the_top_on_the_structures_mesh": -0.95, "parting_C1–H4_Å": 1.1, "bonded": "O to 1 Ir"}, "top": {"eV_against_the_top_on_the_structures_mesh": 0.0, "parting_C1–H4_Å": 1.51, "bonded": "C to 1 Ir; H to 1 Ir"}, "after": {"eV_against_the_top_on_the_structures_mesh": -0.55, "parting_C1–H4_Å": 2.37, "bonded": "C to 1 Ir; H to 3 Ir; O to 1 Ir"}}, "at_the_top": {"bonds_to_the_slab_Å": {"C1–Ir(s)": [2.33], "H4–Ir(s)": [1.64]}, "own_bonds_Å": {"C1–H2": 1.09, "C1–H3": 1.1, "C1–O5": 1.42, "O5–H6": 0.98}, "bader_charge_e": 0.13, "bader_charges_e": {"C1": 0.36, "H2": 0.1, "H3": 0.08, "H4": 0.04, "O5": -1.02, "H6": 0.57}, "work_function_eV": {"the_layer_alone": 6.23, "with_it": 5.8}, "wavenumbers_cm-1": "815i 122 150 161 244 399 462 507 786 949 1098 1198 1322 1403 1971 2955 3118 3516", "to_the_nearest_spectators_Å": ["H2–C(l) 2.39", "H4–C(l) 2.72", "H6–O(l) 2.86"], "structure_Å": "C1 0.00 0.00 2.13; H2 0.14 1.06 2.33; H3 0.46 -0.59 2.93; H4 0.78 -0.96 1.26; O5 -1.40 -0.24 2.07; H6 -1.58 -1.19 2.23; Ir(s) 0.73 -0.03 -0.08; C(l) 1.90 2.59 1.79; C(l) 3.33 -0.16 1.80; O(l) -2.13 -3.92 2.90"}}, "notes": ["In RPBE the reactant lies above the free molecule at this structure, so barriers and rates from that state mean little there."], "run_times": ["a search for a fragment's layers with the learned potential PET-MAD (136 atoms): 3,047 s on 16 vCPUs (AMD EPYC).", "anneals by molecular dynamics, and relaxations with a learned potential, and not DFT (112 atoms): 83 s on one shared H100.", "relaxations with a learned potential, and not DFT (112 atoms): 2 s on one shared H100.", "rev-vdW-DF2 relaxation of a slab in our DFT code, 5 runs (112 atoms): 79 to 116 s each on 16 vCPUs (AMD EPYC, Intel Xeon).", "rev-vdW-DF2 single point on a slab in our DFT code, with a search for lower electronic states, 3 runs (112 to 118 atoms): 47 to 745 s each on 16 vCPUs (AMD EPYC, Intel Xeon).", "a search for a fragment's poses with the learned potential PET-MAD (102 atoms): 256 s on 16 vCPUs (AMD EPYC).", "a search for a step's saddles with the learned potential PET-MAD, 2 runs (102 to 118 atoms): 1,053 to 2,530 s each on 16 vCPUs (AMD EPYC).", "a search for a fragment's poses among spectators with the learned potential PET-MAD (118 atoms): 669 s on 16 vCPUs (Intel Xeon).", "rev-vdW-DF2 search for a saddle and its ends in our DFT code, with the learned potential PET-MAD choosing the steps (118 atoms): 2,358 s on 16 vCPUs (Intel Xeon).", "r²SCAN+rVV10 single point on a slab in our DFT code, with a search for lower electronic states, 2 runs (112 to 118 atoms): 358 to 570 s each on 16 vCPUs (AMD EPYC, Intel Xeon).", "optB88-vdW single point on a slab in our DFT code, with a search for lower electronic states, 2 runs (112 to 118 atoms): 72 to 103 s each on 16 vCPUs (AMD EPYC).", "RPBE single point on a slab in our DFT code, with a search for lower electronic states, 2 runs (112 to 118 atoms): 49 to 150 s each on 16 vCPUs (AMD EPYC, Intel Xeon).", "rev-vdW-DF2 force constants of an adsorbate by finite differences in our DFT code (118 atoms): 1,236 s on 16 vCPUs (Intel Xeon)."]}